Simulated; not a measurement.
{"material": "amorphous SiO₂/largely crystalline HfO₂ with an oxide layer of 50% Sr and 50% Ta", "family": "dipole layers between amorphous silica and largely crystalline hafnia", "design": {"dopant": "Ta", "codopant": "Sr", "share": 50}, "added_cations_1e14_per_cm2": {"Sr": 3.63, "Ta": 3.63}, "method": "Learned potentials made this structure. NEP89 quenched the two films, and PET-MAD relaxed them, and then, with every mass set to 25 u, melted the middle of the stack at 5000 K, held it at 3200 K for 4.5 ps, cooled it to 1400 K in 9 ps and then to 100 K, and relaxed it. r²SCAN at 500 eV (PAW, Γ point, dipole correction) then relaxed it for up to 12 steps, towards 0.12 eV/Å. Atoms tagged 0 stayed where the potentials put them, and those tagged 2 moved as one body. The undoped stacks' and crystalline oxides' values were calculated beforehand in the DFT code, with the same PAW files. A threshold shift is the vacuum step of a blank, which is the same stack with a layer of HfO₂, less this stack's.", "check_against_measurements": "This method missed its check: for six elements, differences between mean shifts were 0.32 V off, where 0.25 was allowed and predicting no change gives 0.44. That supports a large change's direction, and not its size. The other quantities are unchecked. Measured with Sr alone, in other stacks: the most negative of five caps of unknown dose (Kirsch et al., Applied Physics Letters, 2008), whose shifts were 0.25 to 0.6 V in size (Sivasubramani et al., VLSI Symposium 2007).", "limits": "There is no silicon channel, gate metal or fixed charge, and the layer was put at the interface by hand. The potentials have no explicit long-range electrostatics. PET-MAD's energies favour large dipoles more than r²SCAN's do, so it probably exaggerates differences between layers. The slab's free faces can set its gap. The melt's height is fixed by an assumed volume for each oxide, which the added thickness mostly repeats.", "note": "This is one small glass. Its step scatters from glass to glass by 0.6 to 1.2 V, depending on the layer, so only the mean of many is a prediction. A state's shares are as the DFT code divides it among the atoms, and another division would give other shares.", "zero_of_the_shifts": "The blank only adds HfO₂ to HfO₂, which should shift nothing, yet its vacuum step lies 0.26 ± 0.05 V from that of the stack with no layer, for an unknown cause. So the zero of these shifts is unsure by about that much, and those from the blank were mostly more negative than the measured ones.", "threshold_shift_of_all_cells_V": {"mean": -0.627, "standard_error": 0.074, "cells": 128, "mean_from_the_stack_with_no_layer": -0.362}, "r2SCAN": {"vacuum_step_hafnia_less_silica_eV": -1.534, "slab_gap_eV": 4.119, "highest_filled_state_shares": {"Si": 0.01, "O": 0.96, "Hf": 0.01, "Ta": 0.01, "Sr": 0.01}, "lowest_empty_state_shares": {"Si": 0.01, "O": 0.38, "Hf": 0.14, "Ta": 0.44, "Sr": 0.02}, "threshold_shift_V": -0.771, "largest_force_left_eV_per_angstrom": 0.111, "dopants": {"Sr": {"effective_coordination_number": 5.08, "oxygen_bond_angstrom": 2.561, "share_of_its_oxygens_on_Si": 0.68, "share_of_its_oxygens_on_Hf": 0.37}, "Ta": {"effective_coordination_number": 5.73, "oxygen_bond_angstrom": 1.973, "share_of_its_oxygens_on_Si": 0.43, "share_of_its_oxygens_on_Hf": 0.48}}, "Si_O_Si_bridges": 40, "oxygens_on_one_Si": 16, "O_O_bonds": 0}, "structure_from_the_learned_potentials": {"cell_angstrom": [10.5, 10.5, 30.0], "elements": "Si O Si Si Si O O Si O O Si O O O O O Si O Si O O O O Si O Si Si O O O O Si O O O Si Si Si O O O Si Si Si Si O Si O O O O O O Si O O Si O O O O O O O O O Si O O Si O O Hf Hf O O O O Hf O Hf O O O O O O O Hf O O O O Hf Hf O O O Hf Hf O O Hf Hf O O O Hf O O O O O O O Hf Hf O Hf O O O O O O O O Hf O Hf O Hf Hf O O Hf O Hf O Hf O Hf Hf O O O Ta O O O O O O O Sr Sr Ta O Ta Sr O Sr O O Ta O", "tags": "0001010000011000011101010110001101000011101101101010110000110100111010112122212111221112112122221221222122112211222122111122111212112112212211111111111111111111111111", "positions_angstrom": [[4.517, 4.554, 6.442], [3.075, 4.313, 7.135], [4.161, 9.939, 6.459], [6.138, 7.442, 11.217], [8.043, 7.101, 6.525], [5.236, 8.783, 11.718], [4.951, 3.144, 5.786], [3.866, 0.668, 8.94], [1.1, 3.578, 8.802], [8.564, 9.489, 8.891], [5.426, 1.963, 6.802], [9.088, 10.306, 11.397], [8.202, 4.961, 14.146], [9.339, 2.092, 8.53], [1.422, 2.11, 6.695], [8.844, 5.83, 5.928], [1.598, 0.598, 7.275], [2.109, 0.177, 15.269], [3.398, 0.877, 14.577], [6.703, 0.166, 10.588], [9.036, 8.365, 6.587], [3.735, 4.569, 13.077], [6.899, 2.22, 7.368], [7.335, 0.694, 14.444], [2.257, 0.732, 8.754], [3.296, 3.122, 12.59], [7.981, 9.666, 10.394], [7.51, 6.721, 8.022], [4.508, 1.939, 8.156], [8.569, 0.456, 6.633], [0.19, 9.497, 13.249], [7.658, 8.502, 15.617], [5.689, 4.797, 7.549], [9.27, 8.615, 15.334], [2.621, 10.382, 6.24], [6.006, 6.187, 8.321], [9.541, 4.578, 6.644], [8.461, 1.982, 7.149], [5.771, 6.415, 9.924], [1.36, 8.185, 15.157], [7.561, 8.165, 10.848], [9.264, 9.726, 7.423], [0.408, 3.12, 11.978], [10.464, 8.263, 14.278], [1.624, 3.633, 7.249], [2.828, 2.288, 13.966], [9.828, 0.268, 12.744], [5.227, 0.574, 5.988], [1.974, 3.196, 11.618], [0.638, 4.596, 6.384], [0.184, 1.597, 12.459], [5.017, 7.252, 7.6], [8.929, 0.714, 14.036], [1.902, 9.361, 16.223], [9.304, 4.631, 8.277], [4.519, 5.859, 5.451], [5.155, 7.275, 5.974], [0.322, 10.137, 7.468], [10.063, 6.929, 13.423], [0.328, 6.979, 17.749], [6.736, 7.377, 5.59], [1.903, 2.417, 18.991], [4.384, 8.617, 5.553], [4.37, 9.854, 8.099], [6.904, 9.639, 14.661], [9.871, 3.451, 10.752], [9.751, 5.388, 13.938], [8.979, 3.137, 6.127], [4.567, 2.304, 11.978], [10.008, 3.449, 9.162], [4.554, 1.114, 15.646], [6.986, 4.066, 17.131], [3.7, 2.842, 23.029], [1.96, 6.494, 20.401], [8.943, 1.431, 22.544], [3.702, 1.47, 24.503], [1.953, 3.96, 22.727], [8.758, 7.71, 18.988], [0.201, 2.845, 23.024], [5.605, 10.124, 18.809], [5.503, 1.112, 20.322], [3.822, 2.516, 20.801], [5.449, 1.431, 22.543], [3.698, 6.729, 24.474], [7.227, 10.447, 20.598], [0.114, 7.804, 20.838], [8.237, 6.164, 16.645], [1.955, 9.216, 22.715], [5.443, 6.348, 20.455], [0.725, 9.818, 17.251], [7.201, 4.29, 24.547], [8.847, 10.177, 18.778], [3.697, 4.287, 24.549], [0.204, 8.1, 22.995], [5.449, 5.438, 24.113], [8.949, 3.957, 22.732], [6.984, 7.236, 14.914], [3.706, 9.526, 24.533], [8.953, 0.175, 24.121], [5.607, 2.539, 16.56], [5.448, 3.958, 22.737], [0.203, 4.29, 24.542], [7.203, 8.096, 22.999], [3.614, 3.841, 19.144], [0.2, 6.73, 24.467], [5.446, 6.685, 22.521], [5.791, 2.254, 18.683], [8.986, 6.378, 20.484], [5.458, 9.214, 22.718], [1.953, 6.689, 22.517], [0.368, 10.485, 20.197], [3.289, 8.946, 16.937], [7.198, 1.472, 24.504], [0.205, 9.527, 24.533], [0.202, 1.471, 24.494], [8.989, 1.047, 20.408], [3.705, 8.097, 22.997], [7.198, 6.73, 24.476], [7.238, 3.82, 19.211], [3.847, 7.831, 20.83], [0.073, 3.735, 17.256], [4.009, 0.431, 10.486], [8.945, 6.686, 22.518], [7.207, 9.526, 24.538], [8.992, 2.416, 18.963], [3.628, 5.332, 20.684], [0.177, 2.455, 20.951], [1.952, 5.438, 24.106], [7.275, 5.271, 20.687], [7.198, 2.843, 23.03], [7.165, 2.502, 20.86], [3.924, 8.862, 18.918], [8.95, 5.437, 24.108], [1.957, 5.01, 18.877], [9.055, 4.977, 18.881], [5.456, 0.175, 24.122], [1.956, 1.433, 22.542], [0.295, 3.727, 19.32], [8.953, 9.215, 22.716], [1.956, 0.176, 24.119], [3.572, 0.026, 20.109], [1.97, 1.155, 20.499], [0.041, 8.783, 18.909], [2.021, 8.147, 19.174], [6.06, 6.478, 12.467], [5.871, 3.754, 14.902], [9.908, 5.567, 17.071], [7.332, 1.48, 15.849], [5.43, 4.796, 19.112], [3.915, 3.492, 17.167], [4.965, 6.042, 15.803], [7.144, 7.859, 20.841], [6.536, 1.187, 13.133], [7.294, 8.862, 17.13], [4.835, 7.937, 14.107], [6.227, 4.106, 12.522], [5.24, 0.306, 11.878], [5.568, 7.625, 18.854], [7.201, 9.0, 19.113], [9.66, 1.315, 16.791], [0.167, 5.417, 15.296], [2.905, 4.704, 15.384], [0.245, 5.267, 20.711], [0.009, 4.255, 13.052], [6.68, 5.366, 15.643], [4.023, 10.402, 13.404]]}, "structure_after_r2SCAN": {"cell_angstrom": [10.5, 10.5, 30.0], "elements": "Si O Si Si Si O O Si O O Si O O O O O Si O Si O O O O Si O Si Si O O O O Si O O O Si Si Si O O O Si Si Si Si O Si O O O O O O Si O O Si O O O O O O O O O Si O O Si O O Hf Hf O O O O Hf O Hf O O O O O O O Hf O O O O Hf Hf O O O Hf Hf O O Hf Hf O O O Hf O O O O O O O Hf Hf O Hf O O O O O O O O Hf O Hf O Hf Hf O O Hf O Hf O Hf O Hf Hf O O O Ta O O O O O O O Sr Sr Ta O Ta Sr O Sr O O Ta O", "tags": "0001010000011000011101010110001101000011101101101010110000110100111010112122212111221112112122221221222122112211222122111122111212112112212211111111111111111111111111", "positions_angstrom": [[4.517, 4.554, 6.442], [3.075, 4.313, 7.135], [4.161, 9.939, 6.459], [6.207, 7.279, 11.219], [8.043, 7.101, 6.525], [5.321, 8.601, 11.739], [4.951, 3.144, 5.786], [3.866, 0.668, 8.94], [1.1, 3.578, 8.802], [8.564, 9.489, 8.891], [5.426, 1.963, 6.802], [9.275, 9.924, 11.421], [8.454, 4.674, 14.227], [9.339, 2.092, 8.53], [1.422, 2.11, 6.695], [8.844, 5.83, 5.928], [1.598, 0.598, 7.275], [2.397, -0.143, 15.46], [3.613, 0.586, 14.662], [6.844, 0.01, 10.686], [9.036, 8.365, 6.587], [3.884, 4.292, 13.299], [6.899, 2.22, 7.368], [7.589, 0.315, 14.474], [2.257, 0.732, 8.754], [3.423, 2.871, 12.755], [8.077, 9.48, 10.425], [7.51, 6.721, 8.022], [4.508, 1.939, 8.156], [8.569, 0.456, 6.633], [0.481, 9.216, 13.262], [7.998, 8.15, 15.695], [5.689, 4.797, 7.549], [9.6, 8.347, 15.376], [2.621, 10.382, 6.24], [6.006, 6.187, 8.321], [9.541, 4.578, 6.644], [8.461, 1.982, 7.149], [5.755, 6.329, 9.918], [1.69, 7.869, 15.177], [7.628, 7.968, 10.792], [9.264, 9.726, 7.423], [0.566, 2.87, 11.947], [10.784, 7.98, 14.309], [1.624, 3.633, 7.249], [2.949, 1.979, 14.091], [10.062, -0.053, 12.714], [5.227, 0.574, 5.988], [2.163, 2.954, 11.699], [0.638, 4.596, 6.384], [0.322, 1.314, 12.322], [5.017, 7.252, 7.6], [9.16, 0.374, 14.002], [2.264, 8.962, 16.312], [9.304, 4.631, 8.277], [4.519, 5.859, 5.451], [5.155, 7.275, 5.974], [0.322, 10.137, 7.468], [10.359, 6.619, 13.514], [0.784, 6.458, 17.817], [6.736, 7.377, 5.59], [2.367, 1.894, 19.086], [4.384, 8.617, 5.553], [4.37, 9.854, 8.099], [7.187, 9.259, 14.754], [10.007, 3.324, 10.762], [10.011, 5.078, 14.007], [8.979, 3.137, 6.127], [4.722, 2.08, 12.155], [10.008, 3.449, 9.162], [4.84, 0.823, 15.654], [7.392, 3.625, 17.236], [4.174, 2.247, 23.129], [2.415, 5.939, 20.492], [9.417, 0.836, 22.643], [4.176, 0.875, 24.603], [2.427, 3.365, 22.826], [9.213, 7.185, 19.086], [0.675, 2.251, 23.124], [6.035, 9.596, 18.928], [5.946, 0.572, 20.401], [4.281, 1.941, 20.915], [5.923, 0.837, 22.643], [4.172, 6.135, 24.574], [7.676, 9.898, 20.698], [0.583, 7.238, 20.934], [8.614, 5.765, 16.77], [2.429, 8.622, 22.815], [5.9, 5.814, 20.549], [1.112, 9.326, 17.39], [7.675, 3.696, 24.647], [9.301, 9.656, 18.897], [4.171, 3.693, 24.649], [0.678, 7.505, 23.095], [5.923, 4.843, 24.212], [9.423, 3.362, 22.832], [7.314, 6.866, 15.038], [4.18, 8.931, 24.633], [9.427, -0.419, 24.22], [5.978, 2.14, 16.627], [5.922, 3.363, 22.837], [0.677, 3.696, 24.642], [7.677, 7.502, 23.099], [4.067, 3.306, 19.273], [0.674, 6.135, 24.567], [5.92, 6.09, 22.621], [6.203, 1.74, 18.762], [9.436, 5.834, 20.576], [5.932, 8.62, 22.818], [2.427, 6.095, 22.616], [0.829, 9.937, 20.31], [3.666, 8.501, 16.978], [7.672, 0.877, 24.604], [0.679, 8.933, 24.633], [0.676, 0.876, 24.594], [9.444, 0.523, 20.493], [4.179, 7.503, 23.096], [7.672, 6.136, 24.575], [7.682, 3.287, 19.304], [4.308, 7.28, 20.91], [0.514, 3.279, 17.311], [4.148, 0.382, 10.467], [9.419, 6.092, 22.617], [7.681, 8.932, 24.638], [9.453, 1.885, 19.028], [4.08, 4.778, 20.802], [0.631, 1.914, 21.03], [2.426, 4.843, 24.205], [7.739, 4.716, 20.789], [7.672, 2.249, 23.13], [7.635, 1.937, 20.94], [4.36, 8.324, 18.983], [9.424, 4.843, 24.208], [2.424, 4.491, 18.965], [9.484, 4.456, 18.967], [5.93, -0.419, 24.222], [2.43, 0.839, 22.641], [0.755, 3.197, 19.373], [9.427, 8.62, 22.816], [2.43, -0.419, 24.219], [3.989, -0.53, 20.167], [2.419, 0.618, 20.59], [0.494, 8.256, 19.026], [2.476, 7.594, 19.257], [6.204, 6.294, 12.463], [6.22, 3.402, 15.013], [10.274, 5.099, 17.169], [7.659, 1.065, 15.902], [5.883, 4.262, 19.244], [4.322, 3.08, 17.29], [5.322, 5.674, 15.972], [7.605, 7.301, 20.938], [6.686, 0.802, 13.236], [7.716, 8.454, 17.234], [5.138, 7.641, 14.238], [6.358, 3.913, 12.649], [5.338, 0.108, 11.912], [6.023, 7.1, 18.939], [7.652, 8.484, 19.224], [10.018, 0.799, 16.825], [0.434, 5.005, 15.354], [3.185, 4.383, 15.658], [0.694, 4.709, 20.784], [0.182, 3.935, 13.086], [7.037, 5.0, 15.793], [4.148, 10.128, 13.446]]}, "run_times": ["melt and quench of 2 cells with the learned potential PET-MAD, 64 runs (166 atoms): 3,141 to 6,192 s each on 4 vCPUs (AMD EPYC).", "r²SCAN relaxation, 128 runs (166 atoms): 117 to 1,399 s each on 16 vCPUs (AMD EPYC, Intel Xeon).", "HSE06 single point, 4 runs (166 atoms): 472 to 750 s each on 16 vCPUs (AMD EPYC, Intel Xeon)."]}